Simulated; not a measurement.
{"film": "amorphous In–Ga–Zn oxide (In:Ga:Zn = 1:1:4)", "defect": "one F in place of an O", "series": "F atoms in place of O in amorphous In–Ga–Zn oxide (In:Ga:Zn = 1:1:4), from site to site", "method": "Plane-wave PAW DFT in our DFT code, at the one k-point (¼, ¼, ¼) and at the film's own fixed lattice. r²SCAN found the structures, with the middle of a smooth cutoff at 330 eV in the searches and then at 540 eV. HSE06, DD-PBE0 and HISS are single points at those structures, at 510 eV. DD-PBE0 has 1/ε∞ = 0.272 of exact exchange, by the film's calculated ε∞, and HISS is a double range-separated hybrid. An even number of electrons was relaxed without spin, and then tested for a lower magnetic state in r²SCAN, but not in the hybrids. \"HSE06, relaxed\" is no single point, but has each structure converged again in HSE06. At each charge DFT relaxed starting structures about the site. Where a first round of those gave a form of the wanted sort, with an even number of electrons, a learned potential proposed more. The lowest form of that sort was taken, which needn't be the lowest in the cell. Where hops were searched, it then settled, step by step, into any lower minimum that it reaches with its charge kept, either over less than 0.2 eV or, if that minimum is no hop away, by a way no higher than its lowest hop. The film wasn't annealed about it. At +1 it's the ion F⁻ at the chosen O's site, or within 2.5 Å of it. At −1, r²SCAN searched for a form that traps two further electrons on metals, of which one lies within 4.2 Å of that site or of the ion. Where there is none, or the level (+1/−1) lies over the conduction edge, it's a shallow donor as far as this search shows, and any such trap is at most metastable. Its starts had the ion at or beside its site, so that form and level are for an ion that has had no time to diffuse away. Parting into a neutral vacancy and a distant ion is often lower, and is estimated apart, where both were calculated. That adds the vacancy's formation energy to that of the added ion that is its cell's lowest in r²SCAN, with no interaction or barrier. Charge 0 wasn't searched, since all three traps of one electron that we tested gave it to the band in a larger cell. A formation energy has the Fermi level at the same method's conduction edge, counts F from ½F₂ and O from ½O₂ at rest, and has Kumagai and Oba's correction for a charge's images. A level (q/q′) is the Fermi level at which those charges' lowest forms tie. Unless they say otherwise, levels are counted from the same method's conduction edge in the perfect cell, with its atoms at rest, so a positive one is in the band. The valence edge is that cell's highest filled level, and a level under it means that the holes would rather be in the band. Two charges' forms may lie at different places, and what is calculated from both then includes the energy of that move. The edges are from a 2×2×2 mesh through Γ. Electrons that spread over more than a quarter of the atoms are the band's, and give no value. Atoms' charges and spins, lengths and harmonic wavenumbers are r²SCAN's, the last with all but the defect's own atoms held. A free energy adds the ideal gases, those atoms' modes and an O₂'s spin states, less the chosen O's three modes for each O of the film that those atoms include or replace, and no other change in the film's vibrations or edges. To see whether the glass itself had relaxed, each of r²SCAN's forms was undone and relaxed, which can miss a gain. A form one hop away wasn't, and may include one. It's the end of a hop that was recorded, and others may end lower. In, Ga and Zn count as bonded to O, F or N within 2.65, 2.35 and 2.5 Å, and to Cl within 0.35 more. Two anions are bonded within 2.1 Å, or 2.3 with Cl. A metal's count of O leaves out an added O₂. Its bond to O is broken or made if it passes that length by 0.15 Å on both sides. Coordinates are in Å from the middle of the defect's anions, or from the O that has most of a lone hole, as are a form's distances to the chosen site and to other forms. The film's change leaves out any atom that is added or taken out, with its bonds.", "film's_making": "The film is modelled by 6 cubic, periodic and stoichiometric cells of 156 atoms, with no surface and no hydrogen of their own. A learned potential cooled each from a melt, at 10 K/ps from 1,900 to 700 K, at no pressure. 2 more of this film's cells were dropped for beginning to crystallise. r²SCAN relaxed the cells to zero pressure, though a cube keeps a shear stress of about 1 GPa, and aged them: it put a vacancy (neutral, and +2) or a proton at each O, or a hydride beside each metal atom, relaxed, undid that and relaxed again, and kept any form that was over 0.04 eV lower with no O–O or metal–metal bond. A wider search can still find lower ones. A sputtered or ALD film isn't made so, and its structure may differ.", "known_errors": "At 30 sites of ten such defects in three compositions, r²SCAN's search was repeated with up to twice the starts and other random shakes. Of their 55 forms, 51 kept their energy within 0.05 eV. The other four differed by 0.3 to 0.5 eV (20 to 35% of r²SCAN's mean gap), two each way, so a search can miss a lower form. The two that fell were among the five traps beside F or Cl, so the level (+1/−1) may well be too high, there by 0.15 eV. In cells four times as large, relaxed again in r²SCAN at the lower cutoff and with no new search, 55 formation energies moved by 0.13 eV, and 39 levels by 0.12 (root mean squares; both about 9% of that gap). Those of charged added O, of two holes and of two trapped electrons moved by up to 0.5. At the same structures, 16 r²SCAN levels differed in VASP by 0.04 eV, and 47 formation energies by 0.08 (root mean squares; 3 and 6% of that gap). From each method's conduction edge, 27 two-electron levels of added O, and of N, F or Cl in an O's place, lay on average 0.60 eV higher in r²SCAN than in the RPA with G₀W₀'s edge, and 0.42 higher in HSE06 (20 and 14% of G₀W₀'s gap). DD-PBE0's and HISS's differed from the RPA's by 2 and 4% of it (root mean squares).", "lab_check": "No energy or level of this defect in an amorphous film was compared with a measurement, so those and their trends with composition are unchecked. In crystals, the enthalpies of making ZnF₂ and GaF₃ from their metals' oxides and F₂, with O₂ given off, were compared with measured ones, at 298 K and with r²SCAN's harmonic modes. HSE06's were 2.5% off (0.05 eV for each F; a root mean square), within our bar of 0.2 eV, r²SCAN's and DD-PBE0's 3%, and HISS's 6%. In crystalline In₂O₃ and ZnO, r²SCAN's search found no form that traps further electrons. That agrees with measured films of In₂O₃ and (Mg,Zn)O, in which F is a shallow donor, though most of their F gives no carrier. HSE06's gap of amorphous InGaZnO₄ is 21% under measured ones, and DD-PBE0's and HISS's are 8 to 9% over.", "cell": {"atoms": "In12 Ga12 Zn48 O84", "side_Å": 12.49, "film's_density_g/cm³": 5.7}, "site": "cell 1, site 83 (Ga2Zn), an O that was chosen at random, apart from its cell's others", "that_O_in_the_perfect_film": {"its_metals_(and_how_many_O_each_has)": "Ga at 1.85 Å (4 O), Ga at 1.85 Å (4 O), Zn at 1.92 Å (4 O)", "Bader_charge_e": -1.32, "electron's_potential_energy_over_the_mean_at_O_eV": -0.11, "atoms_within_3.5_Å_of_it_xyz": "O 0.00 0.00 0.00; Ga 1.29 0.77 -1.09; Ga -0.31 0.68 1.70; Zn -1.11 -1.41 -0.68; O -2.79 -0.18 -0.86; O 0.34 1.95 -2.17; O -2.10 0.28 2.05; O 2.29 1.90 -0.03; O 0.84 -0.18 2.88; O 0.55 -2.77 1.17; O 0.03 2.46 1.84; O 2.46 -0.42 -1.81; Ga 1.64 -1.71 2.18; O -0.40 -2.32 -2.22; O 2.99 -0.91 1.18; Ga -2.99 1.64 -0.69"}, "cell's_gap_eV": {"r²SCAN": 1.2, "HSE06": 2.38, "DD-PBE0": 3.29, "HISS": 3.28, "HSE06, relaxed": 2.43}, "calculated_static_permittivity_in_the_correction": 12.2, "charges": [{"charge": "+1", "starting_structures": "24", "it_is": "a fluoride ion", "its_anions": [{"atom": "F", "its_metals_(and_how_many_O_each_has)": "Ga at 2.01 Å (3 O), Ga at 2.02 Å (3 O), Zn at 2.11 Å (3 O)", "Bader_charge_e": -0.8}], "from_the_chosen_site_Å": 0.1, "film's_change": {"furthest_move": "O by 0.24 Å"}, "atoms_within_3.5_Å_xyz": "F 0.00 0.00 0.00; Ga 1.38 0.78 -1.23; Ga -0.37 0.69 1.86; Zn -1.18 -1.62 -0.65; O -2.71 -0.26 -0.84; O 0.28 1.90 -2.16; O 0.40 -2.68 1.01; O 2.26 1.82 -0.03; O -2.12 0.20 2.06; O 0.83 -0.24 2.86; O -0.02 2.42 1.76; O 2.44 -0.52 -1.83; Ga 1.57 -1.79 2.13; O 2.91 -0.97 1.12; O -0.42 -2.39 -2.22; Ga -3.01 1.56 -0.68", "its_own_atoms'_wavenumbers_cm⁻¹": [348, 317, 201], "formation_energy_eV": {"r²SCAN": -0.57, "HSE06": -0.31, "DD-PBE0": 0.08, "HISS": 0.09, "HSE06, relaxed": -0.29}, "of_which_the_images'_correction_in_r²SCAN_eV": 0.14, "to_add_for_a_free_energy_eV": {"against": "1 bar of F₂ and 0.2 bar of O₂", "400 °C": -0.12}}, {"charge": "−1", "starting_structures": "52, of which 31 shared their charge with a band, or had no bond to hold it", "it_is": "a fluoride ion, with two electrons trapped near it", "its_anions": [{"atom": "F", "its_metals_(and_how_many_O_each_has)": "Ga at 1.89 Å (3 O), Zn at 2.23 Å (2 O), Zn at 2.39 Å (4 O)", "Bader_charge_e": -0.81}], "trapped_electrons": {"of_the_highest_filled_level": "Ga with 3 O has 19% (and gains 0.76 e), Zn with 2 O has 16% (and gains 0.44 e)", "closest_of_those_metals": "Ga–Zn at 2.40 Å, against 3.26 in the perfect film"}, "from_the_chosen_site_Å": 2.07, "film's_change": {"furthest_move": "Zn by 2.01 Å", "move_over_0.5_Å": "6 Zn, 14 O, 2 Ga and 1 In", "bonds_broken": "2 In–O, 1 Ga–O and 11 Zn–O", "bonds_made": "2 In–O, 2 Ga–O and 8 Zn–O"}, "atoms_within_3.5_Å_xyz": "F 0.00 0.00 0.00; Ga 0.89 1.45 0.82; Zn 0.34 0.07 -2.20; Zn -2.25 -0.57 -0.53; O -1.56 0.53 -2.13; Zn 0.16 -2.69 -0.47; O -0.45 1.81 2.01; Zn -0.89 -0.08 2.63; O 1.95 -1.98 -0.12; O 2.38 0.68 1.50; O -2.40 -0.58 1.54; O -1.58 -2.28 -1.08; O 0.92 2.83 -0.34; Ga 3.13 -0.79 0.60; Ga 1.45 2.19 -2.06; O 0.50 -1.51 3.04; Zn -2.06 2.56 1.15", "its_own_atoms'_wavenumbers_cm⁻¹": [417, 224, 212], "trapped_electrons'_Kohn–Sham_level_from_the_conduction_edge_eV": {"r²SCAN": -0.68, "HSE06": -1.45, "DD-PBE0": -2.29, "HISS": -2.08, "HSE06, relaxed": -1.44}, "formation_energy_eV": {"r²SCAN": 0.9, "HSE06": 0.73, "DD-PBE0": 0.36, "HISS": 0.52, "HSE06, relaxed": 0.71}, "of_which_the_images'_correction_in_r²SCAN_eV": 0.06, "to_add_for_a_free_energy_eV": {"against": "1 bar of F₂ and 0.2 bar of O₂"}}], "between_the_charges'_forms_in_r²SCAN_Å": {"+1 and −1": 2.1}, "levels_from_the_conduction_edge_eV": {"(+1/−1)": {"r²SCAN": 0.74, "HSE06": 0.52, "DD-PBE0": 0.14, "HISS": 0.22, "HSE06, relaxed": 0.5}}, "stablest_of_these_charges_at_the_conduction_edge,_before_any_hop": {"r²SCAN": "+1", "HSE06": "+1", "DD-PBE0": "+1", "HISS": "+1", "HSE06, relaxed": "+1"}, "those_methods_agree_on_it": true, "formation_energy_of_this_site's_bare_vacancy,_before_any_settling_elsewhere,_by_charge_eV": {"+2": {"r²SCAN": 4.06, "HSE06": 4.38, "DD-PBE0": 5.23, "HISS": 5.64, "HSE06, relaxed": 4.42}, "0": {"r²SCAN": 4.15, "HSE06": 4.1, "DD-PBE0": 4.18, "HISS": 4.76, "HSE06, relaxed": 4.09}}, "energy_of_filling_it_from_½F₂,_with_electrons_at_the_conduction_edge_eV": {"from charge 0 to +1": {"r²SCAN": -4.72, "HSE06": -4.4, "DD-PBE0": -4.11, "HISS": -4.68, "HSE06, relaxed": -4.37}, "from charge +2 to +1": {"r²SCAN": -4.63, "HSE06": -4.69, "DD-PBE0": -5.16, "HISS": -5.55, "HSE06, relaxed": -4.7}}, "if_it_parts_into_that_vacancy_and_a_distant_ion": {"added_ions_compared_in_this_cell": 2, "formation_energy_of_the_lowest_at_−1_eV": {"r²SCAN": -3.09, "HSE06": -3.06, "DD-PBE0": -3.49, "HISS": -3.66, "HSE06, relaxed": -3.09}, "its_sum_with_the_neutral_vacancy's_eV": {"r²SCAN": 1.06, "HSE06": 1.03, "DD-PBE0": 0.7, "HISS": 1.1, "HSE06, relaxed": 1.0}, "that_sum_over_the_searched_form_at_−1_eV": {"r²SCAN": 0.16, "HSE06": 0.3, "DD-PBE0": 0.34, "HISS": 0.58, "HSE06, relaxed": 0.29}, "level_(+1/−1)_with_that_sum,_from_the_conduction_edge_eV": {"r²SCAN": 0.82, "HSE06": 0.67, "DD-PBE0": 0.31, "HISS": 0.51, "HSE06, relaxed": 0.64}}, "repeats": [{"method": "Exact exchange with RPA correlation in our DFT code, on r²SCAN's orbitals, with a screening cutoff of 200 eV and at the same k-point and structures. The program warns of so coarse a mesh, but in one InGaZnO₄ cell a 2×2×2 one moved a level and two barriers of vacancies or H by under 0.01 eV (about 1% of a barrier). The gap and the edge are G₀W₀'s, on r²SCAN, with a 2×2×2 mesh and a screening cutoff of 100 eV, and the images' correction is r²SCAN's.", "cell's_gap_eV": 2.85, "level_(+1/−1)_from_the_conduction_edge_eV": 0.22}], "notes": ["At charge −1 the ion lies 2.1 Å from its site, so that form may be better seen as an added ion near a neutral vacancy.", "At charge −1, the film doesn't go back once the defect is undone, but in r²SCAN stays 0.83 eV over where it began.", "In r²SCAN, HSE06, DD-PBE0, HISS and relaxed HSE06 it's a shallow donor here, unless the ion can leave its site behind, and this form at −1 is at most metastable."], "note_on_the_runs": "A run of rough relaxations has up to four, with the time of all and the steps of the longest.", "run_times": ["rough r²SCAN relaxations of a search, in our DFT code, 32 runs (156 atoms): 70 to 2,979 s each on 4 vCPUs (AMD EPYC, Intel Xeon).", "relaxations with a learned potential, and not DFT (156 atoms): 4 s on one shared H100.", "r²SCAN relaxation and single point, in our DFT code, 3 runs (156 atoms): 122 to 203 s each on 8 vCPUs (AMD EPYC, Intel Xeon).", "single points in HSE06, DD-PBE0, HISS, with the search for lower states, in our DFT code, 2 runs (156 atoms): 550 to 1,858 s each on 16 vCPUs (AMD EPYC, Intel Xeon).", "HSE06 relaxation and single point, in our DFT code, 2 runs (156 atoms): 326 to 444 s each on 16 vCPUs (AMD EPYC).", "r²SCAN force constants by finite differences, in our DFT code, 3 runs (156 atoms): 152 to 240 s each on 8 vCPUs (AMD EPYC).", "the molecule F₂ in each method, with its modes, in our DFT code (2 atoms): 183 s on 8 vCPUs (AMD EPYC).", "the molecule O₂ in each method, in our DFT code (2 atoms): 50 s on one H200.", "single point with r²SCAN, then GW, in our DFT code (156 atoms): 38 s on one H200.", "single point with r²SCAN, then the RPA, in our DFT code, 2 runs (156 atoms): 77 to 79 s each on one H100.", "rough r²SCAN relaxations of a search, in our DFT code (156 atoms): 11 s on one H200.", "r²SCAN relaxation and single point, in our DFT code (156 atoms): 15 s on one H200.", "single points in HSE06, DD-PBE0, HISS, with the search for lower states, in our DFT code (156 atoms): 35 s on one H200.", "HSE06 relaxation and single point, in our DFT code (156 atoms): 19 s on one H200.", "single points in r²SCAN, HSE06, DD-PBE0, HISS, with the search for lower states, in our DFT code (156 atoms): 98 s on one H200.", "single points in HSE06, with the search for lower states, in our DFT code (156 atoms): 32 s on one H200."]}